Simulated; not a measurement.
{"formula": "Gd3ScO6", "space_group": "Cmc2_1", "property": "piezoelectric response", "method": {"name": "r²SCAN, from the Berry phases and stresses of strained cells, the Born charges and the vibrations at Γ, at 0 K, with those charges from Berry phases, and with the electronic permittivity in HSE06, in its magnetic order", "program": "dft", "known_error": "In our tests of r²SCAN on three crystals like wurtzite, d₃₃ was 2 to 20% from the measured one, and a soft crystal's coefficients, or those whose electrons' and atoms' parts largely cancel, can be much further off; none of those tests was on a magnet."}, "notes": ["Perturbation theory here doesn't take r²SCAN with spin, so the electronic permittivity, on which k² and g rest in part, is HSE06's. In our tests HSE06's electronic permittivity was 5% below the measured one in MnO, and 7 to 25% below PBEsol+U's in four oxides.", "The coefficients are the independent ones of one domain, in Voigt's notation, with x along a and y in the plane of a and b. e is for a held strain, and d for a free crystal. Both change sign in the inverted crystal.", "The remaining notes are on the crystal's structure and ground state.", "The gap in r²SCAN is typically 20 to 30% too narrow, by our tests.", "r²SCAN can choose the wrong magnetic order, or give one to a crystal that really has none."], "caution": "The crystal's structure or ground state is in some doubt; see the notes after the results.", "structure": {"cell": {"a": 9.063, "b": 11.091, "c": 5.597}, "sites": [["Gd", "4a", 0, 0.1033, 0], ["Gd", "8b", 0.1993, 0.3877, 0.0514], ["Sc", "4a", 0, 0.3392, 0.5671], ["O", "4a", 0, 0.2777, 0.2264], ["O", "4a", 0, 0.4827, 0.8234], ["O", "8b", 0.1548, 0.25, 0.7412], ["O", "8b", 0.1599, 0.0135, 0.2743]], "relaxed_in": "r²SCAN", "starting_structure": "a calculated one from the Open Quantum Materials Database"}, "values": {"largest_longitudinal_e_C_per_m2": 0.5, "largest_longitudinal_d_pC_per_N": 4.3, "largest_shear_d_pC_per_N": 8.8, "size_of_hydrostatic_d_pC_per_N": 0.5, "largest_longitudinal_g_mV_m_per_N": 29.3, "largest_thickness_coupling_k2_percent": 0.8, "largest_shear_thickness_coupling_k2_percent": 2.7, "largest_clamped_film_e31f_C_per_m2": 0.58, "largest_harvesting_figure_GPa": 2.4, "e_C_per_m2": {"e15": 0.07, "e24": 0.43, "e31": -0.25, "e32": 0.41, "e33": 0.07}, "d_pC_per_N": {"d15": 1.2, "d24": 8.8, "d31": -2.1, "d32": 2.3, "d33": 0.3}, "elastic_constants_GPa": {"C11": 229, "C12": 92.7, "C13": 83.4, "C22": 251, "C23": 69.0, "C33": 310, "C44": 49.0, "C55": 54.4, "C66": 39.5}}, "ground_state": {"method": "r²SCAN", "program": "dft", "energy_above_hull_meV_per_atom": 58, "magnetic_order": "antiferromagnetic", "kind_of_order_is_decided_in_this_method": false}, "notes_on_the_results": {"notes": ["The longitudinal e is largest in size along (x, y, z) = (0.00, 0.81, 0.59), at +0.50 C/m². Of that, −0.07 comes from the electrons with the atoms held, and +0.57 from the atoms' shifts.", "A plate's most nearly longitudinal thickness vibration has a coupling k² of up to 0.8%, with the plate's normal along (x, y, z) = (0.00, 0.81, 0.59). Along it, the static permittivity with the cell held is 16.5, and the stiffness against stretching is 220 GPa. A shear thickness vibration's k² is up to 2.7%, with the normal along b. Its motion is along (x, y, z) = (0.00, 0.00, 1.00), with an e of 0.43 C/m² in size and a stiffness at zero field of 49.0 GPa. The static permittivity along that normal is 15.3.", "In a film that its substrate holds in the plane, the transverse coefficient e₃₁,f, which is the charge on its faces for a stretch in the plane, is up to 0.58 C/m² in size, with the film's normal along (x, y, z) = (0.00, 0.92, 0.40). With that normal, e₃₁,f is −0.58 C/m² for a stretch along (x, y, z) = (0.00, −0.40, 0.92), against −0.28 for one across that. Of the −0.58, +0.24 comes from the electrons with the atoms held, and −0.82 from the atoms' shifts. The harvesting figure e₃₁,f²/ε is up to 2.4 GPa, with the normal along (x, y, z) = (0.00, 0.92, 0.39), where the film's relative permittivity is 16.0.", "In size, the largest longitudinal d is 4.3 pC/N, along (x, y, z) = (0.00, 0.81, 0.58). The largest voltage coefficient g of a plate with electrodes on its faces, which is d over the free crystal's permittivity, both along its normal, is 29.3 mV m/N, along (x, y, z) = (0.00, 0.83, 0.56). The largest shear coefficient of any cut is 8.8 pC/N in size, with the field along b, and the shear in a plane that contains the field. The hydrostatic coefficient, which is the polarisation that an equal pressure on all sides gives, is 0.5 pC/N in size. For a field along the polar axis, in whichever sense gives the larger result, the least of the three principal strain coefficients is −2.1 pC/N.", "For comparison, the crystal was relaxed again and calculated wholly in PBEsol. Its volume there is 2.2% smaller. Its gap on the k-mesh is then 3.30 eV. That gives a largest longitudinal e of 0.49 C/m² and d of 4.4 pC/N. That relaxation, and any run in PBEsol with phonons or Berry phases, count in this record's times, but not in its values.", "The remaining notes are on the crystal's structure and ground state.", "The crystal lies 58 meV per atom above another structure of this formula, one built by analogy with a form of Ho₃ScO₆, in space group R-3.", "The magnetic order is undecided, since the lowest states are too close to rank with confidence.", "The gap depends on the order: in r²SCAN and on the same k-points, another state, with a net moment of 7.0 μB per formula unit, has a gap that is 0.08 eV narrower."]}, "run_times": {"this_property": ["r²SCAN finite-difference Γ-point phonons with their ground state (20 atoms, 36 k-points, spin-polarised): 11 min on 16 vCPUs (AMD EPYC).", "r²SCAN single point with Berry-phase polarisation, 42 runs (20 atoms, spin-polarised): from 13 s to 63 s (both of those: 4×4×4 k-mesh) on 16 vCPUs, summing to 21 min.", "HSE06 single point (20 atoms, 8 k-points, spin-polarised): 34 s on 16 vCPUs (AMD EPYC).", "HSE06 DFPT permittivity and Born charges with their ground state (20 atoms, 8 k-points, further k-points of its own for the field's response, spin-polarised): 5.7 min on 16 vCPUs (AMD EPYC).", "PBEsol single point (20 atoms, 36 k-points, spin-polarised): 18 s on 4 vCPUs (AMD EPYC 9R45).", "PBEsol single point (20 atoms, 180 k-points, spin-polarised): 25 s on 16 vCPUs (AMD EPYC).", "PBEsol relaxation (20 atoms, 36 k-points, spin-polarised, 6 steps): 40 s on 4 vCPUs (Intel Xeon 6975P-C).", "PBEsol single point with band energies, 2 runs (20 atoms, 180 k-points, spin-polarised): 37 s (bands at 25 k-points) and 57 s (bands at 91 k-points) on 16 vCPUs.", "PBEsol single point with band energies (20 atoms, 180 k-points, bands at 8 k-points, spin-polarised): 72 s on 4 vCPUs (AMD EPYC 9R45).", "PBEsol DFPT Γ-point phonons, permittivity and Born charges with their ground state (20 atoms, 36 k-points, further k-points of its own for the field's response, spin-polarised): 1.9 min on 16 vCPUs (AMD EPYC).", "PBEsol single point with Berry-phase polarisation, 3 runs (20 atoms, 80 k-points, spin-polarised): 58 to 66 s each on 4 vCPUs (AMD EPYC), summing to 3.1 min.", "PBEsol single point with Berry-phase polarisation, 4 runs (20 atoms, 80 k-points, spin-polarised): 22 to 28 s each on 16 vCPUs (AMD EPYC), summing to 99 s.", "Together these used 12 vCPU-hours."]}}